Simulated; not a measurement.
{"formula": "YbF2", "space_group": "P4_2/mnm", "property": "optical response and colour of a metal", "method": {"name": "r²SCAN", "program": "dft", "known_error": "In our tests on 21 metals, its reflectance near 633 nm missed the measured one by 4 percentage points in the median, but by 19 to 28 in copper, TiN and AuAl₂, and in an earlier test by 38 in VN."}, "notes": ["The spectrum is that of independent particles, without local fields or spin–orbit coupling. The free electrons' damping isn't calculated, but taken as 0.1 eV. The transitions between bands are smeared by 0.1 eV, and their lifetimes, which would smooth peaks and dips, are left out.", "A reflectance is a flat surface's at normal incidence, and the colour is that of its mirror reflection in daylight. They and ε are means over polarisations. The film is free-standing and has that mean ε, and the sunlight is AM1.5G. The sphere is far smaller than the wavelength, and a value for a range is a mean over photon energy. The dip is the lowest clear local minimum from 390 to 750 nm, and its place is only rough.", "These are the figures of the magnetic order that is given, and can change much with that order. The plasma energy and colour can be far off if the moments are false. Correlation, which makes the electrons of a narrow f band heavier, is left out, so the real plasma energies are probably lower. r²SCAN misplaces the f levels of Yb, so the transitions from or to them are unreliable.", "The lowest plasmon is taken as the first energy at which ε₁ rises through zero with an ε₂ under 2, or under 5 if that zero is sharp. The strongest peak of energy loss can lie far higher.", "The remaining notes are on the crystal's structure and ground state.", "r²SCAN binds trivalent Yb too weakly, by about 0.6 eV for each Yb atom beyond its usual error, and divalent YbCl₂ by 0.4, in our tests against measurement.", "r²SCAN can give a metal moments that are too large, or that the real one lacks, and can choose the wrong order."], "caution": "The crystal's structure or ground state is in some doubt; see the notes after the results.", "values": {"unscreened_plasma_energy_of_free_electrons_eV": 1.66, "polarisation_of_plasmon_and_onset": "none, as they are those of the mean ε", "lowest_plasmon_eV": 1.1, "interband_onset_eV": null, "width_of_clear_window_above_plasmon_eV": 1.16, "reflectance_percent": {"450 nm": 7, "550 nm": 10, "633 nm": 5, "650 nm": 5}, "permittivity_at_633_nm": {"ε1": 2.5, "ε2": 0.32}, "dip_in_reflectance": {"wavelength_nm": 460, "reflectance_percent": 7}, "interband_ε2": {"0.5 eV": 0.91, "0.75 eV": 0.32, "1 eV": 0.2, "1.25 eV": 0.17, "1.5 eV": 0.17, "2 eV": 0.32, "3 eV": 2.7, "5 eV": 0.31}, "colour_CIELAB": {"L*": 36, "a*": -12, "b*": 0, "C*": 12}, "sunlight_absorbed_by_an_opaque_piece_percent": 83, "daylight_through_a_10_nm_film_percent": 88, "width_of_hyperbolic_range_eV": 0.0, "absorption_of_a_small_sphere_in_water_um2_per_um3": {"400 to 700 nm": 9.2, "700 to 1350 nm": 2.8}, "mean_interband_ε2_from_800_to_2500_nm": 0.28}, "structure": {"cell": {"a": 5.262, "c": 3.657}, "sites": [["Yb", "2a", 0, 0, 0], ["F", "4f", 0.3082, 0.3082, 0]], "relaxed_in": "r²SCAN", "starting_structure": "a calculated one from the Alexandria database"}, "ground_state": {"method": "r²SCAN", "program": "dft", "energy_above_hull_meV_per_atom": 102, "magnetic_order": "ferromagnetic", "kind_of_order_is_decided_in_this_method": false}, "notes_on_the_results": {"notes": ["The free electrons' plasma energy is 1.66 eV (1.7 across c and 1.6 along c). With the transitions between bands, the lowest plasmon lies at 1.10 eV, where the mean ε₁ rises through zero and ε₂, with the free electrons' part, is 0.39. By axis, the lowest plasmons are: 1.11 eV across c and 1.07 eV along c.", "Up to 8 eV, the mean ε₂ of the transitions between bands has 6 peaks, of which the lowest in energy and the most prominent are 2.0 at 2.5 eV, 2.8 at 3.0 eV, 0.80 at 4.8 eV and 1.2 at 7.5 eV. It is already over 1 at 0.3 eV, the lowest energy that is looked at, so no onset is given. But it falls under 1 higher up. Counting only energies below 5 eV, it stays there longest from 0.49 eV, and that stretch ends at 2.26 eV. It stays under 1 from the plasmon up to 2.26 eV, which is a clear window of 1.16 eV.", "Between 0.5 and 5 eV, a small sphere of it in water absorbs with its most prominent peak at 0.75 eV, where its cross-section for each volume is 80 μm² per μm³ and ε is −3.5 + 0.95i for the polarisation that absorbs most. The sphere's plasmon needs ε₁ near −3.5 and a small ε₂.", "The remaining notes are on the crystal's structure and ground state.", "The crystal lies 102 meV per atom above another structure of this formula, one built by analogy with a form of CaF₂, in space group Fm-3m.", "The magnetic order is undecided, since no order with opposed spins was tried.", "r²SCAN puts ytterbium's filled 4f states too high, which often closes a gap, and then makes its magnetic order unreliable. In that functional the crystal's electrons nearly fill whole bands, so the real one may well be a semiconductor.", "Spin–orbit coupling takes the ground state's density of states at the Fermi level from 0.84 to 1.53 per eV per atom. So large a change may come from a sharp peak, and is then unreliable.", "Its moment on Yb probably comes from its 4f states lying too high, since divalent Yb has none."]}, "run_times": {"this_property": ["r²SCAN single point with independent-particle optics (6 atoms, 882 k-points, 41 empty bands, k·p interpolation between the k-points, spin-polarised): 17 min on 4 vCPUs (AMD EPYC)."]}}